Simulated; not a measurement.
{"formula": "Ru2GaGe", "space_group": "Fm-3m", "property": "orbital make-up of the electronic states", "method": {"name": "r²SCAN, with Löwdin's projections of the states", "program": "our DFT code", "known_error": "In our tests on 61 crystals, our DFT code and VASP agreed within 0.05 eV on a centre and 1 point on a share nine times in ten, but another choice of orbitals often changes a share by 10 to 60% of itself, and typically moves a centre by 0.1 eV, or by 0.3 for an early metal's d and 0.7 for a metal's p."}, "notes": ["Our DFT code projects the states on free atoms' orbitals, made orthogonal by Löwdin's method, and our own script averages over energy, so counts and shares are approximate.", "A shell's centre is the mean energy of the middle 80% of its filled states, over all its element's atoms, and its marks are the means around their 10% and 90% points. Its count includes its share of the bonds, so a formally empty shell has one too.", "Energies are from the Fermi level, and states are counted down to −12 eV, or −17 for Ga 4s, Ga 4p, Ge 4s and Ge 4p. A shell may have gaps between its marks, so its centre is a mean and needn't be a level. Weight in a distant band can pull a mark far out, and the centre too.", "Densities of states are of both spins, and are converged to about 5%, except beside narrow peaks and in dips. Those at the Fermi level are averaged over about 0.1 eV, so beside a steep edge they take in its tail.", "The rest of the states lies in shells that aren't named, such as most elements' outer s, or in no orbital, as between the atoms. Most metals' empty p shells aren't projected on, so their neighbours' counts and shares take in part of that weight."], "values": {"filled_shells": {"Ru 4d": {"electrons_per_atom": 7.5, "centre_eV": -2.29, "lower_mark_eV": -5.5, "upper_mark_eV": -0.5}, "Ga 4s": {"electrons_per_atom": 1.0, "centre_eV": -7.6, "lower_mark_eV": -9.8, "upper_mark_eV": -3.8}, "Ga 4p": {"electrons_per_atom": 2.0, "centre_eV": -4.35, "lower_mark_eV": -9.7, "upper_mark_eV": -1.2}, "Ge 4s": {"electrons_per_atom": 1.2, "centre_eV": -9.78, "lower_mark_eV": -11.3, "upper_mark_eV": -5.3}, "Ge 4p": {"electrons_per_atom": 2.5, "centre_eV": -4.6, "lower_mark_eV": -7.8, "upper_mark_eV": -1.6}}, "states_at_the_fermi_level_per_eV_per_atom": 0.48, "mean_states_per_eV_per_atom_in_ranges_from_the_fermi_level": {"−1.5 to 0 eV": 1.02, "−0.3 to 0 eV": 0.74, "0 to 0.3 eV": 0.29, "0 to 1.5 eV": 0.21}, "shares_at_the_fermi_level_percent": {"Ru 4d": 80, "Ga 4p": 6, "Ge 4p": 5, "Ge 4s": 3, "Ga 4s": 2, "the rest": 4}, "states_at_the_fermi_level_per_eV_per_atom_of_its_element": {"Ru 4d": 0.76, "Ga 4s": 0.044, "Ga 4p": 0.11, "Ge 4s": 0.054, "Ge 4p": 0.095}}, "structure": {"cell": {"a": 5.997}, "sites": [["Ru", "8c", 0.25, 0.25, 0.25], ["Ga", "4a", 0, 0, 0], ["Ge", "4b", 0.5, 0.5, 0.5]], "relaxed_in": "r²SCAN", "starting_structure": "a calculated one from the Open Quantum Materials Database"}, "ground_state": {"method": "r²SCAN", "program": "our DFT code", "energy_above_hull_meV_per_atom": 1, "magnetic_order": "none"}, "notes_on_the_results": {"notes": ["Within 1.5 eV of the Fermi level the density of states, per eV and atom and averaged over about 0.1 eV, is highest (1.46) at −0.90 eV. It stays above half of that from −2.48 to −0.12 eV, which reaches beyond those 1.5 eV. Within 1.5 eV of the Fermi level it is lowest (0.11) at +1.20 eV."]}, "run_times": {"this_property": ["Our DFT code, r²SCAN single point with density of states (4 atoms, 10×10×10 k-mesh, 19×19×19 k-mesh for the density of states): 12 s on 4 vCPUs (AMD EPYC)."]}}